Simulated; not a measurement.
{"film": "amorphous In–Ga–Zn oxide (In:Ga:Zn = 2:1:3)", "defect": "one added H", "method": "Plane-wave PAW DFT in VASP 6.6.1, with the potentials In_d, Ga_d_GW, Zn, O and H, at 450 eV, in a periodic amorphous cell of about 72 metal atoms, made self-consistent at the one k-point (¼, ¼, ¼). Each run begins with a rough one in PBEsol, which in a charged cell gives a BRMIX warning, as it starts from neutral atoms. Every run is a single point at a structure that r²SCAN relaxed in our DFT code, in a cell that a learned potential had quenched. A defect's structure is a minimum from a search about one site. It needn't be the lowest there, nor its charge the stable one. The cell has one defect for about 100 O, and a uniform background cancels any charge. Its O are matched to the perfect film's by the least movement, which also names any vacant site, and a distance from the defect is from the nearest of that site and its H. r²SCAN and LAK are meta-GGAs, and HSE06 is a screened hybrid. A quadrupole coupling, as NMR sees it, is C_Q = eQV_zz/h, where V_zz is the largest principal value in size of the electric field gradient at the nucleus, with the atoms at rest and no spin. η is that tensor's asymmetry, from 0 to 1, and near 1 the sign of C_Q means little. Q is 2.85783 for ²H, −25.58 for ¹⁷O, 772 for ¹¹⁵In, 107 for ⁷¹Ga and 122 for ⁶⁷Zn, in mb (Pyykkö, Mol. Phys. 116, 1328, 2018), the last good to 8%. The cores are frozen, so their polarisation is left out. The atoms described are any H, any hydroxyl's O, the nearest metal to any H on metal and, where electrons are trapped, the nearby metal or pair of metals whose spheres gain most s electrons in r²SCAN. Beside an H, those must also match the metals that hold the electrons in our DFT code. If that leaves no O or no metal, the most changed one is added, which is that within 4 Å whose 1s level the defect moves most, up or down. In, Ga and Zn count as bonded to O within 2.65, 2.35 and 2.5 Å, and to H within 2.45, 2.2 and 2.25, and H to O within 1.3.", "film's_making": "The film is modelled by 7 cubic, periodic and stoichiometric cells of 162 atoms, with no surface and no hydrogen of their own. A learned potential cooled each from a melt, at 10 K/ps from 1,900 to 700 K, at no pressure. 3 more of this film's cells were dropped for beginning to crystallise. r²SCAN relaxed the cells to zero pressure, though a cube keeps a shear stress of about 1 GPa, and aged them: it put a vacancy (neutral, and +2) or a proton at each O, or a hydride beside each metal atom, relaxed, undid that and relaxed again, and kept any form that was over 0.04 eV lower with no O–O or metal–metal bond. A wider search can still find lower ones. A sputtered or ALD film isn't made so, and its structure may differ.", "known_errors": "Against PySCF's r²SCAN with all electrons in 11 small molecules, the gradients at In, Ga and Zn were on average 10 to 12% too small with the usual potentials, and 2 to 4% with semicore ones, which free the next s and p shells. With either they were about 4% too small at O, and 3% too large at H. In four cells of amorphous InGaZnO₄, semicore potentials raised In's by 10%, Ga's by 9% and Zn's by 4%. No value here is corrected for that. In five defects' cells with the usual potentials, a cutoff of 600 eV or four k-points moved an element's in r²SCAN by under 1% on average. No larger cell was tried, and no second code has repeated a film.", "lab_check": "Against seven measured couplings of Zn, Ga and O in crystalline oxides and hydroxides, r²SCAN's median miss was 20%, which misses our bar of 15%, LAK's 20% and HSE06's 18%. r²SCAN's were 20 to 26% too small at three Ga, 43% at the one Zn, and up to 17% too large at three O. With semicore potentials, which we tried afterwards, its median miss was 18%. We found none at In or H, or in a film.", "series": "Quadrupole couplings: added H atoms in amorphous In–Ga–Zn oxide (In:Ga:Zn = 2:1:3)", "cell": {"name": "cell 4, site 84", "atoms_with_no_defect": "In24 Ga12 Zn36 O90", "side_Å": 12.63, "film's_density_g/cm³": 6.06}, "charge": "−1", "hydrogen_is": "a hydroxyl", "atoms_within_4_Å_of_the_defect_or_described_below,_by_their_numbers_in_this_cell,_xyz_in_Å": "H 162: 0.00 0.00 0.00; O 120: -0.82 -0.10 0.56; O 85: 1.19 0.48 -0.89; Zn 44: -0.65 1.61 1.55; In 10: -2.02 -1.22 -0.81; O 81: 1.38 -1.67 1.25; Zn 57: 0.72 -0.42 2.51; In 16: 0.21 0.87 -2.66; In 14: 2.69 -0.81 -0.21; O 90: -0.76 -0.98 -2.54; Ga 32: 1.88 2.16 -0.43; O 111: -1.45 1.98 -1.78; O 104: -0.63 -2.90 -0.68; O 95: 0.39 2.99 0.47; O 152: 0.94 1.54 2.75; O 84: 3.11 1.11 0.73; Zn 67: 0.36 -3.27 0.96; O 127: -2.44 1.56 2.17; O 149: 0.98 2.80 -2.12; O 115: 2.14 -2.33 -1.86; Ga 25: 0.39 -2.85 -2.30; Ga 34: -0.72 3.54 -1.05; O 158: -3.54 0.03 -1.70; O 87: -3.52 -1.56 0.79; In 8: -2.28 -2.08 2.68", "about_this_form": ["In r²SCAN this form's highest filled level lies over the conduction edge or within 0.3 eV of it, so in a larger cell the band may take its electrons.", "Its H is bonded as at charge +1, and metals nearby trap the two further electrons. Except in Ga-rich films with no In, such forms nearly always lie over their site's form at +1 in HSE06, even with the Fermi level at the conduction edge."], "nuclei": [{"nucleus": "²H of atom 162", "is": "a hydroxyl's H", "neighbours_(and_how_many_O_each_metal_has)": "nearest O at 1.004 and 1.56 Å; its O has Zn at 1.97 Å (4 O), In at 2.14 Å (6 O)", "C_Q_MHz": {"r²SCAN": 0.18, "LAK": 0.177, "HSE06": 0.181}, "η": {"r²SCAN": 0.14, "LAK": 0.15, "HSE06": 0.14}}, {"nucleus": "¹⁷O of atom 120", "is": "a hydroxyl's O", "neighbours_(and_how_many_O_each_metal_has)": "Zn at 1.97 Å (4 O), In at 2.14 Å (6 O); H at 1.004 Å", "from_the_defect_Å": 1.0, "in_the_perfect_film": "Zn at 2.06 Å (4 O), Zn at 2.13 Å (5 O), In at 2.14 Å (5 O), In at 2.16 Å (6 O)", "moved_from_there_Å": 0.88, "in_the_perfect_film_in_r²SCAN": {"C_Q_MHz": 6.19, "η": 0.15}, "C_Q_MHz": {"r²SCAN": 5.23, "LAK": 5.16, "HSE06": 5.43}, "η": {"r²SCAN": 0.14, "LAK": 0.28, "HSE06": 0.12}}, {"nucleus": "¹¹⁵In of atom 8", "is": "a metal with a share of the trapped electrons", "neighbours": "O at 2.23, 2.31 and 2.32 Å; nearest metal Zn at 3.07 Å", "from_the_defect_Å": 4.09, "in_the_perfect_film": "O at 2.14, 2.14, 2.25, 2.26 and 2.26 Å; nearest metal Zn at 3.07 Å", "moved_from_there_Å": 0.29, "s_electrons_gained_in_r²SCAN": 0.31, "in_the_perfect_film_in_r²SCAN": {"C_Q_MHz": -251, "η": 0.45}, "C_Q_MHz": {"r²SCAN": 150, "LAK": 145, "HSE06": 155}, "η": {"r²SCAN": 0.68, "LAK": 0.68, "HSE06": 0.68}}], "other_atoms_within_4_Å": {"columns": "the atom (and its neighbours), its distance from the defect in Å, C_Q in MHz in the perfect film in r²SCAN, the same here in r²SCAN, LAK and HSE06, and η here in r²SCAN", "rows": ["O 85 (In2Ga) 1.56 -1.21 2.38 2.19 2.61 0.45", "Zn 44 (4 O) 2.32 20.3 -19.9 -20.3 -20.8 0.67", "In 10 (6 O) 2.50 160 68 68 73 0.99", "O 81 (InZn3) 2.50 2.31 2.59 2.47 2.63 0.23", "Zn 57 (4 O, was 5 O) 2.65 -22.0 34.5 35.3 35.2 0.55", "In 16 (5 O) 2.81 -272 -183 -182 -197 0.64", "In 14 (6 O) 2.82 210 214 212 226 0.26", "O 90 (In2GaZn, was In2Zn) 2.82 3.03 -2.28 -2.14 -2.45 0.37", "Ga 32 (5 O) 2.90 21.4 17.2 17.2 17.8 0.84", "O 111 (InGa2) 3.04 3.96 4.91 4.53 5.18 0.07", "O 104 (InGaZn2) 3.05 -2.78 -2.50 -2.46 -2.54 0.37", "O 95 (InGa2Zn) 3.05 -2.17 1.92 1.83 2.06 0.88", "O 152 (Zn4) 3.29 -3.29 -2.81 -2.71 -2.87 0.84", "O 84 (InGaZn2) 3.38 1.12 1.29 1.30 1.28 0.77", "Zn 67 (4 O) 3.43 13.0 12.5 12.7 12.8 0.38", "O 127 (In2Zn2) 3.61 2.17 2.46 2.30 2.60 0.73", "O 149 (In2Ga2) 3.65 3.35 2.56 2.43 2.65 0.66", "O 115 (InGaZn2) 3.67 -2.83 3.09 2.90 3.20 0.93", "Ga 25 (5 O, was 4 O) 3.69 17.8 13.7 13.8 14.2 0.81", "Ga 34 (5 O) 3.76 -12.0 10.4 10.4 10.8 0.66", "O 158 (In2Ga) 3.93 3.83 4.04 3.75 4.28 0.78", "O 87 (In4) 3.93 2.28 1.78 -1.75 -2.05 1.00"]}, "run_times": ["r²SCAN ground state, with core levels and field gradients, in VASP, 2 runs (162 to 163 atoms): 672 to 733 s each on 16 vCPUs (AMD EPYC, Intel Xeon).", "LAK ground state, with core levels and field gradients, in VASP (163 atoms): 735 s on 16 vCPUs (AMD EPYC).", "HSE06 ground state, with core levels and field gradients, in VASP (163 atoms): 3,666 s on 16 vCPUs (AMD EPYC)."]}